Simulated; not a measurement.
{"material": "P6₃/mmc Ti₂AlC(0001) on I4/mmm Gd₂BiO₂(103)", "family": "joints between two conductors", "design": {"substrate": "Gd2BiO2", "film": "Ti2AlC", "fit": 1}, "method": "One abrupt interface between two stoichiometric slabs in vacuum, at 0 K, with the film strained to the substrate. Indices are on the axes of each space group's standard setting. Each crystal was relaxed beforehand in r²SCAN+rVV10 in VASP. The learned potential PET-MAD ranked its faces and endings, and with D3 chose the arrangement, and but for magnetic metals and some other magnets set the film's thinning and inner displacements and each slab's far face, which DFT holds as they are. r²SCAN+rVV10 in our DFT code (PAW, 480 eV, dipole correction) relaxed up to 6 Å on each side of the interface, and the same atoms of each slab alone, for up to three pairs of endings. The values are those of the pair with the highest work of separation less the cost of its two cuts, which is the potential's less what the bare slabs gain in DFT.", "check_against_measurements": {"summary": "The works were compared with published values for 30 pairs. The 6 pairs of solid elements, whose values rest on estimated surface energies, were 0.27 J/m² off (root mean square), but the 24 of a metal on a carbide, nitride or boride, mostly measured as liquid drops and then raised by 28% (the median by which the solid metals' calculated surface energies exceed their liquids' measured surface tensions), were 1.3 J/m² too high on average, and their differences hardly beat predicting none (1.15 against 1.26 J/m²). The work functions of 41 faces, nearly all of elements, were 0.31 eV off, and 0.11 eV too low on average. Works between other compounds, and the distance, are unchecked. About a fifth of the library was added after this comparison: most of its magnets, ordered alloys and semimetals, every crystal of over 24 atoms, and those with Pr, Nd or a noble gas.", "properties": {"work of separation": {"bar": "missed, with an error in a change of 1.18 J/m², against a bar of 0.45 and 1.44 for predicting no change", "least_change_taken_as_resolved": "1.45 J/m²"}, "contact potential": {"bar": "missed, with an error in a change of 0.41 eV, against a bar of 0.30 and 0.82 for predicting no change", "least_change_taken_as_resolved": "0.45 eV"}}}, "known_limit": "Where our DFT code holds a lanthanide's 4f shell in the core, it uses pslibrary's PAW files with an added f projector. That projector was set by agreement with VASP, so a repeat in VASP isn't wholly independent.", "warnings": ["The 4f electrons of Gd are held in the core, as for a trivalent atom, by pslibrary's PAW files with an added f projector that was set by agreement with VASP.", "Nothing tests how far the two crystals would react in time, or whether this interface could be grown. Other faces, endings or oxygen contents can give very different values."], "substrate": {"formula": "Gd2BiO2", "space_group": "I4/mmm", "lattice_lengths_A": [3.882, 3.882, 13.511], "face": "(103)", "cells_in_the_ending": 1, "outer_planes_before_relaxing": "O, Gd₂Bi at 0.7 Å, O at 1.5 Å, O at 2.9 Å", "on_the_relaxed_bare_face": "each element's outermost atom lies at a depth of 0.0 Å for O, 0.7 Å for Gd and 0.7 Å for Bi", "bare_work_function_eV": 3.77}, "film": {"formula": "Ti2AlC", "space_group": "P6_3/mmc", "lattice_lengths_A": [3.052, 3.052, 13.682], "face": "(0001)", "cells_in_the_ending": 1, "outer_planes_before_relaxing": "Ti, C at 1.1 Å, Ti at 2.3 Å", "on_the_relaxed_bare_face": "each element's outermost atom lies at a depth of 0.0 Å for Ti, 1.2 Å for C and 4.6 Å for Al", "note": "The lattice lengths are the unstrained crystal's, and the bare levels the strained film's.", "bare_work_function_eV": 4.77}, "fit": "9 cells of Ti₂AlC(0001) on 2 of Gd₂BiO₂(103), with [4-510] along [010], in 69.2 Å² and 112 atoms; the film is strained by −0.1% and −4.5% in the plane and +1.3% along its normal", "values": {"work_of_separation_J_per_m2": 2.61, "shortest_distance_across_A": 2.08, "contact_potential_eV": 1.0}, "standard_errors": {}, "definitions": {"work_of_separation_J_per_m2": "The energy to part the interface into two relaxed slabs, with the film still strained.", "shortest_distance_across_A": "The shortest distance between an atom of the substrate and one of the film.", "contact_potential_eV": "The film's work function less the substrate's, on the bare faces that join."}, "search": ["the learned potential PET-MAD, with D3's dispersion, relaxed 32 placings of 2 pairs of endings, and has a work of separation of 2.91 J/m² for this one", "Gd₂BiO₂ ends, before relaxing and in one cell of its face, in O, Gd₂Bi at 0.7 Å, O at 1.5 Å, O at 2.9 Å", "Ti₂AlC ends, before relaxing and in one cell of its face, in Ti, C at 1.1 Å, Ti at 2.3 Å", "the potential has no spin, and was given Y in place of Gd"], "other_endings": ["in the same DFT with Ti₂AlC ending in Al, Ti at 2.3 Å, which ranks 1.27 J/m² behind: contact potential +0.46 eV and work of separation 1.35 J/m², with a bare work function of 4.23 eV for Ti₂AlC and Al–O nearest across (its joined cell's furthest atom, of Bi, moved 0.43 Å)"], "bonding": "shortest distance across 2.08 Å (Ti–O, the film's atom first); contacts within 1.17 times their covalent radii and 0.7 Å of both atoms' shortest: Ti–O 8.7 per nm² at 2.08–2.54 Å, Ti–Bi 10.1 per nm² at 2.81–3.53 Å, Ti–Gd 2.9 per nm² at 2.91–3.20 Å", "structure": {"cell_A": [[-7.764, 0.0, 0.0], [-1.941, -8.919, 0.0], [0.0, 0.0, 38.4]], "symbols": "O Gd Bi Gd O O Gd Bi Gd O O Gd Bi Gd O O Gd Bi Gd O O Gd Bi Gd O O Gd Bi Gd O O Gd Bi Gd O O Gd Bi Gd O Al Ti C Ti Al Ti C Ti Al Ti C Ti Al Ti C Ti Al Ti C Ti Al Ti C Ti Al Ti C Ti Al Ti C Ti Al Ti C Ti Al Ti C Ti Al Ti C Ti Al Ti C Ti Al Ti C Ti Al Ti C Ti Al Ti C Ti Al Ti C Ti Al Ti C Ti Al Ti C Ti", "substrate_atoms": 40, "positions_from_the_learned_potential_A": [[-5.82, -5.24, 7.4], [-5.83, -7.29, 8.24], [-5.84, -1.46, 8.2], [-3.89, -4.43, 8.09], [-3.88, -6.47, 8.87], [-5.82, -7.63, 10.38], [-3.88, -0.84, 11.07], [-5.82, -3.87, 11.06], [-3.88, -6.82, 11.11], [-7.77, -8.92, 11.78], [-3.88, -1.36, 13.25], [-3.87, -3.52, 13.86], [-5.86, -6.55, 14.03], [-5.82, -0.55, 13.94], [-5.81, -2.7, 14.63], [-3.86, -4.15, 16.12], [-4.06, -6.27, 16.62], [-3.62, -0.24, 17.09], [-5.85, -3.33, 16.71], [-5.98, -5.49, 17.9], [-1.94, -5.24, 7.4], [-1.94, -7.29, 8.24], [-1.96, -1.46, 8.2], [-7.77, -4.43, 8.09], [-7.77, -6.47, 8.87], [-1.94, -7.63, 10.38], [-7.77, -0.84, 11.07], [-1.94, -3.87, 11.06], [-7.77, -6.82, 11.11], [-3.88, -8.92, 11.78], [-7.76, -1.37, 13.24], [-7.76, -3.52, 13.84], [-2.0, -6.58, 14.07], [-1.94, -0.54, 13.94], [-1.94, -2.69, 14.62], [-7.78, -4.14, 16.03], [-7.83, -6.27, 16.65], [-7.58, -0.4, 17.04], [-1.91, -3.19, 16.72], [-1.56, -5.1, 18.15], [-1.55, -5.13, 31.0], [-2.04, -3.47, 28.75], [-3.18, -4.79, 27.57], [-1.52, -5.12, 26.4], [-2.01, -3.46, 24.13], [-1.51, -5.14, 21.89], [-3.2, -4.81, 20.72], [-2.03, -3.56, 19.63], [-0.9, -2.15, 31.0], [-1.39, -0.49, 28.75], [-2.54, -1.81, 27.57], [-0.87, -2.14, 26.4], [-1.37, -0.48, 24.13], [-0.88, -2.13, 21.87], [-2.54, -1.83, 20.68], [-1.44, -0.5, 19.47], [-6.51, -4.13, 31.0], [-7.0, -2.48, 28.75], [-8.14, -3.8, 27.57], [-6.48, -4.13, 26.4], [-6.97, -2.47, 24.13], [-6.48, -4.12, 21.9], [-8.13, -3.79, 20.73], [-7.02, -2.42, 19.59], [-2.2, -8.1, 31.0], [-2.69, -6.44, 28.75], [-3.83, -7.76, 27.57], [-2.17, -8.09, 26.4], [-2.66, -6.43, 24.13], [-2.18, -8.07, 21.82], [-3.84, -7.75, 20.6], [-2.61, -6.36, 19.49], [-5.86, -1.16, 31.0], [-8.29, -8.42, 28.75], [-7.5, -0.82, 27.57], [-5.83, -1.15, 26.4], [-8.27, -8.41, 24.13], [-5.83, -1.14, 21.85], [-7.52, -0.79, 20.69], [-8.27, -8.43, 19.51], [-3.71, -3.14, 31.0], [-4.2, -1.48, 28.75], [-5.34, -2.8, 27.57], [-3.68, -3.13, 26.4], [-4.17, -1.48, 24.13], [-3.68, -3.14, 21.87], [-5.36, -2.82, 20.72], [-4.21, -1.57, 19.53], [-7.16, -7.11, 31.0], [-7.65, -5.45, 28.75], [-8.79, -6.77, 27.57], [-7.13, -7.1, 26.4], [-7.62, -5.44, 24.13], [-7.12, -7.12, 21.85], [-8.76, -6.76, 20.67], [-7.63, -5.4, 19.53], [-3.06, -0.17, 31.0], [-5.49, -7.43, 28.75], [-6.63, -8.75, 27.57], [-3.03, -0.16, 26.4], [-5.46, -7.42, 24.13], [-3.03, -0.15, 21.81], [-6.61, -8.75, 20.64], [-5.51, -7.35, 19.44], [-4.36, -6.12, 31.0], [-4.84, -4.46, 28.75], [-5.99, -5.78, 27.57], [-4.32, -6.11, 26.4], [-4.82, -4.45, 24.13], [-4.32, -6.14, 21.85], [-6.0, -5.78, 20.76], [-4.92, -4.51, 19.54]], "relaxed_positions_A": [[-5.82, -5.24, 7.4], [-5.83, -7.29, 8.24], [-5.84, -1.46, 8.2], [-3.89, -4.43, 8.09], [-3.88, -6.47, 8.87], [-5.82, -7.63, 10.38], [-3.88, -0.84, 11.07], [-5.82, -3.87, 11.06], [-3.88, -6.82, 11.11], [-7.77, -8.92, 11.78], [-3.88, -1.31, 13.27], [-3.88, -3.5, 13.85], [-5.85, -6.46, 13.97], [-5.82, -0.46, 13.99], [-5.8, -2.63, 14.67], [-3.88, -4.15, 16.1], [-4.05, -6.29, 16.57], [-3.81, -0.23, 17.21], [-5.81, -3.24, 16.8], [-5.94, -5.44, 17.96], [-1.94, -5.24, 7.4], [-1.94, -7.29, 8.24], [-1.96, -1.46, 8.2], [-7.77, -4.43, 8.09], [-7.77, -6.47, 8.87], [-1.94, -7.63, 10.38], [-7.77, -0.84, 11.07], [-1.94, -3.87, 11.06], [-7.77, -6.82, 11.11], [-3.88, -8.92, 11.78], [-7.76, -1.32, 13.27], [-7.75, -3.5, 13.87], [-1.94, -6.48, 14.02], [-1.94, -0.46, 13.99], [-1.95, -2.64, 14.66], [-7.76, -4.07, 16.1], [-7.77, -6.25, 16.64], [-7.69, -0.21, 17.03], [-1.94, -3.19, 16.77], [-1.58, -5.21, 18.18], [-1.54, -5.18, 31.06], [-2.02, -3.52, 28.81], [-3.17, -4.84, 27.63], [-1.51, -5.17, 26.46], [-2.0, -3.51, 24.19], [-1.53, -5.2, 21.94], [-3.2, -4.87, 20.75], [-2.04, -3.6, 19.66], [-0.89, -2.21, 31.06], [-1.38, -0.55, 28.81], [-2.52, -1.87, 27.63], [-0.86, -2.2, 26.46], [-1.35, -0.54, 24.19], [-0.9, -2.19, 21.93], [-2.56, -1.88, 20.74], [-1.44, -0.58, 19.51], [-6.5, -4.19, 31.06], [-6.99, -2.53, 28.81], [-8.13, -3.85, 27.63], [-6.47, -4.18, 26.46], [-6.96, -2.52, 24.19], [-6.5, -4.18, 21.95], [-8.16, -3.85, 20.79], [-7.04, -2.49, 19.65], [-2.18, -8.15, 31.06], [-2.67, -6.5, 28.81], [-3.81, -7.82, 27.63], [-2.15, -8.15, 26.46], [-2.65, -6.49, 24.19], [-2.2, -8.13, 21.86], [-3.85, -7.81, 20.64], [-2.61, -6.43, 19.52], [-5.85, -1.22, 31.06], [-8.28, -8.48, 28.81], [-7.48, -0.88, 27.63], [-5.82, -1.21, 26.46], [-8.25, -8.47, 24.19], [-5.85, -1.19, 21.91], [-7.53, -0.85, 20.73], [-8.26, -8.51, 19.53], [-3.69, -3.2, 31.06], [-4.18, -1.54, 28.81], [-5.32, -2.86, 27.63], [-3.66, -3.19, 26.46], [-4.15, -1.53, 24.19], [-3.7, -3.21, 21.92], [-5.38, -2.88, 20.79], [-4.22, -1.64, 19.6], [-7.14, -7.16, 31.06], [-7.63, -5.5, 28.81], [-8.78, -6.82, 27.63], [-7.11, -7.15, 26.46], [-7.61, -5.5, 24.19], [-7.15, -7.17, 21.89], [-8.79, -6.83, 20.69], [-7.65, -5.44, 19.57], [-3.05, -0.23, 31.06], [-5.48, -7.49, 28.81], [-6.62, -8.81, 27.63], [-3.02, -0.22, 26.46], [-5.45, -7.48, 24.19], [-3.04, -0.21, 21.86], [-6.63, -8.81, 20.7], [-5.52, -7.4, 19.51], [-4.34, -6.17, 31.06], [-4.83, -4.51, 28.81], [-5.97, -5.83, 27.63], [-4.31, -6.16, 26.46], [-4.8, -4.5, 24.19], [-4.33, -6.19, 21.9], [-6.0, -5.83, 20.8], [-4.92, -4.55, 19.58]], "largest_force_eV_per_A": 0.027}, "run_times": ["structure search with the learned potential PET-MAD and D3 (112 atoms): 176 s on 16 vCPUs (AMD EPYC).", "r²SCAN+rVV10 relaxation of a slab in our DFT code, 3 runs (40 to 112 atoms): 123 to 913 s each on 16 vCPUs (AMD EPYC).", "r²SCAN+rVV10 single point of a slab in our DFT code, 3 runs (40 to 112 atoms): 56 to 689 s each on 16 vCPUs (AMD EPYC).", "r²SCAN+rVV10 relaxation of a slab in our DFT code, 2 runs (72 atoms): 32 to 84 s each on 16 vCPUs (AMD EPYC).", "r²SCAN+rVV10 single point of a slab in our DFT code, 2 runs (72 atoms): 56 to 134 s each on 16 vCPUs (AMD EPYC, Intel Xeon)."]}